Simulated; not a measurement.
{"formula": "AgInBi", "space_group": "Immm", "property": "Bader charges", "method": {"name": "r²SCAN+rVV10, with Bader's analysis of the density", "program": "our DFT code", "known_error": "In our tests on over 100 crystals, our DFT code's and VASP's mean charges of an element differed by 0.01 e in the median, and by about 0.3 e at most, in perchlorates, where our DFT code's match a calculation with all the electrons."}, "notes": ["A Bader charge is not an oxidation state: in a salt it's usually smaller, and in an alloy it also counts how the atoms share the space.", "Our own script averages the atoms' charges, and gives any maximum of the density on a bond between two like atoms of a non-metal or metalloid to those atoms.", "Electrons between the atoms, as in an electride, count as an atom's unless the density has a maximum there.", "The values leave out spin–orbit coupling."], "values": {"mean_charges_e": {"Ag": -0.32, "In": 0.27, "Bi": 0.05}, "mean_basin_volumes_Å3": {"Ag": 20.5, "In": 22.8, "Bi": 29.9}}, "structure": {"cell": {"a": 4.179, "b": 5.953, "c": 11.77}, "sites": [["Ag", "4i", 0, 0, 0.3776], ["In", "4g", 0, 0.243, 0], ["Bi", "4j", 0.5, 0, 0.2007]], "relaxed_in": "r²SCAN+rVV10", "starting_structure": "a calculated one from the Alexandria database"}, "ground_state": {"method": "r²SCAN+rVV10", "program": "our DFT code", "energy_above_hull_meV_per_atom": 105, "magnetic_order": "none"}, "run_times": {"this_property": ["Our DFT code, r²SCAN+rVV10 single point with Bader charges (6 atoms, 648 k-points): 26 s on 4 vCPUs (Intel Xeon)."]}}